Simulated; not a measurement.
{"formula": "C18H18O4", "space_group": "P-1", "property": "refractive index and optical absorption", "method": {"name": "r²SCAN+rVV10 by independent particles, moved to HSE06's gap, without excitons, local fields, phonons or spin–orbit coupling", "program": "dft", "known_error": "In our tests on three crystals of molecules or rare-gas atoms the refractive index was 6 to 9% too high, partly because their relaxed cells are denser than the measured ones."}, "notes": ["Local fields, which are strong in a molecule or a molecular ion, would lower the index most along its bonds, and can halve the birefringence, though they hardly changed a carbonate's.", "The onsets rest on HSE06's gap, which is too narrow in such crystals, and leave out excitons, which lower a real edge and so take back much of that error, or reverse it. In our two tests, that gap lay 0.3 and 0.4 eV above the measured edge of absorption.", "Coordinates of k are in the reciprocal axes of the conventional cell.", "The remaining notes are on the crystal's structure and ground state.", "In a crystal of molecules, the gap in r²SCAN+rVV10 was typically 35 to 45% narrower than by G₀W₀ in our tests."], "structure": {"cell": {"a": 4.322, "b": 7.912, "c": 10.866, "alpha": 74.58, "beta": 86.18, "gamma": 81.06}, "sites": [["C", "2i", 0.054, 0.2783, 0.2021], ["C", "2i", 0.0496, 0.5707, 0.3006], ["C", "2i", 0.1017, 0.5706, 0.6336], ["C", "2i", 0.0986, 0.719, 0.6803], ["C", "2i", 0.2034, 0.4168, 0.135], ["C", "2i", 0.2052, 0.5634, 0.1846], ["C", "2i", 0.2486, 0.8687, 0.6075], ["C", "2i", 0.3953, 0.8391, 0.1616], ["C", "2i", 0.4171, 0.0413, 0.9369], ["H", "2i", 0.0518, 0.1646, 0.1648], ["H", "2i", 0.0415, 0.6855, 0.3378], ["H", "2i", 0.1626, 0.9065, 0.1795], ["H", "2i", 0.2249, 0.5659, 0.5439], ["H", "2i", 0.1923, 0.1181, 0.9541], ["H", "2i", 0.3219, 0.4146, 0.0444], ["H", "2i", 0.3738, 0.8522, 0.5181], ["H", "2i", 0.3666, 0.9377, 0.8949], ["H", "2i", 0.5157, 0.7914, 0.2523], ["O", "2i", 0.2409, 1.007, 0.6389], ["O", "2i", 0.3621, 0.6909, 0.1128]], "relaxed_in": "r²SCAN+rVV10", "starting_structure": "a measured one from the Crystallography Open Database"}, "values": {"refractive_index_at_long_wavelengths": 1.79, "electronic_permittivity": 3.22, "refractive_index_at_589_nm": 1.86, "refractive_index_at_589_nm_by_polarisation": {"at 36° from a": 1.52, "at 28° from c": 1.83, "at 33° from b": 2.18}, "birefringence_at_long_wavelengths": 0.546, "birefringence_at_589_nm": 0.662, "abbe_number": 15, "onset_of_direct_absorption_at_1_per_μm_eV": 4.03, "onset_above_band_gap_eV": 0.13, "onset_of_direct_absorption_at_10_per_μm_eV": 4.03, "direct_absorption_at_589_nm_per_μm": 0, "efficiency_of_an_ideal_solar_cell_0.5_μm_thick_by_direct_absorption_percent": 0.0}, "ground_state": {"method": "r²SCAN+rVV10", "program": "dft", "energy_above_hull_meV_per_atom": 203, "magnetic_order": "none"}, "notes_on_the_results": {"notes": ["Every transition is moved up by 0.80 eV, which makes the least direct gap 4.03 eV, as in HSE06. The band gap in HSE06 is 3.90 eV, and without phonons nothing is absorbed between the two.", "The transition across r²SCAN+rVV10's least direct gap, at a point near k = (0.41, −0.27, 0.32), is allowed: its Kane energy 2|p|²/m is 1.17 eV, as a mean over polarisations.", "Some polarisation reaches 1 per μm at 4.03 eV, and at 4.23 eV all of them do, a spread of 0.20 eV. The first polarisation lies at 35° from b and the last at 35° from c, 88° apart.", "Up to 11 eV, the mean ε₂, smoothed by 0.1 eV, has peaks of 7.5 at 4.3 eV, 2.6 at 5.3 eV, 0.92 at 7.0 eV and 2.3 at 7.7 eV.", "The remaining notes are on the crystal's structure and ground state.", "Its volume ends 6% smaller than in the measured structure from which it began. The calculation leaves out thermal and zero-point expansion."]}, "run_times": {"this_property": ["HSE06 single point with band energies (40 atoms, 24 k-points, bands at 8 k-points): 26 s on 16 vCPUs (Intel Xeon).", "r²SCAN+rVV10 single point with independent-particle optics (40 atoms, 60 k-points, 30-point k-mesh for the optics, 148 bands, k·p interpolation between the k-points): 34 s on 16 vCPUs (Intel Xeon).", "r²SCAN+rVV10 single point with independent-particle optics (40 atoms, 60 k-points, 1 k-point for the optics, 55 empty bands): 22 s on 16 vCPUs (Intel Xeon).", "Together these used 22 vCPU-minutes."]}}